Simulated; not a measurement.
{"formula": "KRh(SO4)2", "space_group": "C2/m", "property": "refractive index and optical absorption", "method": {"name": "r²SCAN by independent particles, moved to HSE06's gap, without excitons, local fields, phonons or spin–orbit coupling", "program": "dft", "known_error": "In our tests on 54 crystals with direct gaps over 1.2 eV, it missed the refractive index measured below the gap by 3% on average, while Abbe numbers were about a quarter too high, and absorption near the edge was often only half the measured."}, "notes": ["If this gap lies between the filled and the empty d levels of Rh, excitations within that shell can absorb light far below it.", "The onsets share the error of HSE06's gap. In our tests on 13 compounds of Ru, Rh or Os without moments, to which it gave under 2.3 eV, HSE06's gap was always wider than the measured one, by 0.35 eV on average.", "Coordinates of k are in the reciprocal axes of the conventional cell.", "The remaining notes are on the crystal's structure and ground state.", "In our tests on compounds of Rh, Ir, Pd, Pt or Au with oxygen or a halogen, the gap in r²SCAN was typically 30 to 50% narrower than HSE06's, which may itself be too wide."], "structure": {"cell": {"a": 7.977, "b": 5.181, "c": 7.874, "beta": 96.44}, "sites": [["K", "2a", 0, 0, 0], ["Rh", "2c", 0, 0, 0.5], ["S", "4i", 0.3783, 0, 0.6963], ["O", "4i", 0.2544, 0, 0.5418], ["O", "4i", 0.3109, 0, 0.8591], ["O", "8j", 0.0107, 0.2659, 0.3111]], "relaxed_in": "r²SCAN", "starting_structure": "a calculated one, made by putting other elements into a structure from the Materials Project or the Crystallography Open Database and relaxing it with the learned potential PET-OMat"}, "values": {"refractive_index_at_long_wavelengths": 1.75, "electronic_permittivity": 3.08, "refractive_index_at_589_nm": 1.79, "refractive_index_at_589_nm_by_polarisation": {"at 42° from a": 1.76, "at 36° from c": 1.8, "along b": 1.81}, "birefringence_at_long_wavelengths": 0.034, "birefringence_at_589_nm": 0.044, "abbe_number": 30, "onset_of_direct_absorption_at_1_per_μm_eV": 3.9, "onset_above_band_gap_eV": 0.44, "onset_of_direct_absorption_at_10_per_μm_eV": 5.13, "direct_absorption_at_589_nm_per_μm": 0, "efficiency_of_an_ideal_solar_cell_0.5_μm_thick_by_direct_absorption_percent": 0.1}, "ground_state": {"method": "r²SCAN", "program": "dft", "energy_above_hull_meV_per_atom": 0, "magnetic_order": "none"}, "notes_on_the_results": {"notes": ["Every transition is moved up by 1.61 eV, which makes the least direct gap 3.47 eV, as in HSE06. That is also its band gap, to within 0.02 eV.", "The transition across r²SCAN's least direct gap, at the zone-boundary point k = (0.5, 0.5, −0.5), is forbidden or nearly so: its Kane energy 2|p|²/m is under 0.01 eV. No transition at that point up to 3.0 eV higher has a mean Kane energy of 1 eV.", "Direct absorption that is under 1 per μm, but can still matter in a thick piece, begins at the least direct gap of 3.47 eV.", "Some polarisation reaches 1 per μm at 3.88 eV, and at 4.51 eV all of them do, a spread of 0.63 eV. The first polarisation lies along b and the last at 19° from c, 90° apart.", "Up to 10 eV, the mean ε₂, smoothed by 0.1 eV, has peaks of 0.57 at 4.6 eV, 3.5 at 5.8 eV and 2.4 at 7.6 eV."]}, "run_times": {"this_property": ["HSE06 single point with band energies (12 atoms, 64 k-points, bands at 6 k-points): 11 s on 16 vCPUs (AMD EPYC).", "r²SCAN single point with independent-particle optics (12 atoms, 108 k-points, 84 bands, k·p interpolation between the k-points): 45 s on 4 vCPUs (Intel Xeon).", "r²SCAN single point with independent-particle optics (12 atoms, 108 k-points, 1 k-point for the optics, 23 empty bands): 39 s on 4 vCPUs (Intel Xeon).", "Together these used 8.5 vCPU-minutes."]}}